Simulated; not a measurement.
{"property": "capture of carriers at a defect's level", "host": "3C-SiC", "formula": "SiC", "space_group": "F-43m", "defect": "Mg on a site of Si", "symbol": "Mg_Si", "level": "(-1/-2)", "series": ["Capture at the levels of Mg_Si in 3C-SiC", "Capture at the (-1/-2) level of Mg_Si in 3C-SiC, alone and with a neighbouring defect", "Capture at the (-1/-2) level of defects on a site of Si in 3C-SiC", "Capture at the (-1/-2) level of Mg on a group-IV site, in several hosts"], "method": "Every value is calculated by DFT, and not measured, in our plane-wave PAW DFT code. Each is under its method's name: the screened hybrid HSE06; DD-r²SCAN, which is r²SCAN with a share of 1/ε∞ = 0.153 of unscreened exact exchange; the middle-range hybrid HISS; or plain r²SCAN, whose gap is too narrow. The cell has 216 sites, on r²SCAN's lattice, with a shifted 2×2×2 k-mesh and smooth cutoffs centred on 390 eV (HSE06, DD-r²SCAN, HISS and r²SCAN). Each charge's start came from a search of many sites, shapes and spins in r²SCAN and HSE06. HSE06 relaxed those starts. To find two states that a downhill path joins, one charge's structure is then given the other charge and relaxed. Each method relaxed both states at those spins, and followed each along the line through the minima, with closed shells kept unpolarised. Lower electronic states were searched for at both minima's structures, and not at the other points. The points take a looser SCF tolerance than the default, which moved a test's energy by under 0.2 meV. Where the carrier leaves its orbital on the defect, the difference of the two curves is extended as a straight line. Levels have Kumagai and Oba's correction (Phys. Rev. B 89, 195205), and count from that method's own band edges. The ions beyond the cell are added, as a second vibration that a point charge displaces, to the relaxation energies, Huang–Rhys factors, light, barriers and cross-sections. Cross-sections follow Alkauskas, Yan and Van de Walle (Phys. Rev. B 90, 075202), on each method's anharmonic curves. All take HSE06's electron–phonon coupling with the bands within 26 meV of the edge, uncorrected for the cell's charge, and a point charge's Sommerfeld factor at HSE06's harmonic mean mass. That analysis is by our own code. There is no spin–orbit coupling, dispersion term, vibrational entropy or narrowing of the gap by vibrations.", "lab_check": {"result": "This kind missed most of the marks that were set before it was compared with measurements. Only its levels passed. The figures are HSE06's, mostly for Si, Ge and GaN, and no gate oxide or silicon nitride was checked.", "levels": "Passed in HSE06 and DD-r²SCAN, and missed in the other two. 55 of 57 were found, and missed by 0.13 eV on average (10% of the gap), and by up to 0.67. DD-r²SCAN's missed by 0.13, HISS's by 0.18 and r²SCAN's by 0.28. Differences within a host missed by 0.14 eV, which is 90% of their mean size, though those over 0.2 eV had the right sign in 93% of pairs. The only three in oxides (Ga₂O₃ and ZnO) were all about 0.4 eV too shallow (34 to 71% of their depth). HSE06's gaps of GaN and AlN are 8% too narrow, and the other hybrids' 5 to 16% too wide. Oxides' gaps may be further off.", "relaxation_energies": "Missed. 20 were too large by 0.17 eV on average (53% of the measured mean), as an offset and not a factor, and the other hybrids' were larger still. In GaN about 0.07 eV of that comes from how the measured ones are defined. Changes within a host were good to 28%, and those over 0.1 eV had the right sign in 96% of pairs. Ten phonon energies were 37% too low, largely as they leave out the ions beyond the cell.", "light": "Missed. All 16 energies were too low, by 0.45 eV on average (17%; DD-r²SCAN's missed by 12% and HISS's by 11%) and by up to 1.3 in ZnO, though changes over 0.2 eV within a host all had the right sign. Ten widths in GaN were within 11% on average, but their order was unreliable.", "cross_sections": "Missed badly. 30 of 44 got a value. The 16 that release under three times their relaxation energy were off by a median factor of 10, and by up to 10⁵. The other 14 were off by a median factor of about 6,000, and by up to 10¹⁰ or more, nearly all too low, as were all 7 at attractive centres.", "barriers": "Missed. The cross-sections' own had a value for only 11, which missed by 0.02 eV on average, or as much as their size. Of the 16 classical barriers on the curves, 8 were under 0.1 eV, and the rest were 0.12 to 2.3 eV. So a high barrier or a small cross-section here doesn't show that the real capture is slow."}, "known_error": "A random sample, of 69 levels of 25 defects, was repeated in HSE06 in a cell about twice as large, at one k-point. In gaps over 2 eV the levels moved by 0.3% of the gap on average, the relaxation energies by 1.5% of their mean and the barriers by 5% of theirs. In narrower gaps those were 1.3%, 7% and 27%, the last mostly in a few cases. Cross-sections typically moved under twofold, but at worst by over 10⁵ (in Ge). By the later, fuller set of those repeats, about one in nine distances between the minima, and one in seven Huang–Rhys factors, moved by 10% or more. Searching 26 crossings in all coordinates changed their barriers by about 20% of their mean, and lowered 5 by over 0.1 eV. In a small cell, VASP's HSE06 repeated 172 sums of the two relaxation energies to 0.3% of their mean in the wider gaps, and to 0.5% in the narrower. In one more it ended in another electronic state, and was 55% higher. A barrier that rests on an extended curve is rough. Searching 47 defects again, with three times the random moves, found a state that was over 0.1 eV lower at 5 of their 154 stable charges (3%), all in oxides.", "definitions": "Q is the mass-weighted distance along the straight line from the higher charge's minimum (x = 0) to the lower's (x = 1). A charge's relaxation energy is its energy at the other's structure above its own minimum. Its phonon energy is from the cell's curvature along Q about that minimum, and its Huang–Rhys factor counts the phonons in its relaxation. A barrier on the curves is the least classical energy at which the two states meet, with the carrier at its band's edge. Tunnelling or a crossing off the line can make a real activation energy far lower, and a repulsive centre's field adds to it. Marcus's is (released − λ)²/4λ, for the mean relaxation energy λ, where the two are within twofold. A capture is inverted if it releases more than the final charge's relaxation energy. Light's energies are vertical ones, between the level and that band's edge. They're given where they lie in the gap and both charges keep the carrier on the defect, and don't show that it glows. A width is at half height, for a Gaussian. It takes one vibration along the line for all those in the cell, and so is narrower than they would give wherever soft and stiff ones both take part. A cross-section is for direct capture by many phonons alone, into one final structure, and is the coefficient over √(3kT/m), with the density-of-states mass. It leaves out capture through excited or hydrogen-like states, other vibrations, Auger capture and light, so a real one can be far larger. The carrier is taken to be in its band, though many oxides trap holes by themselves. A host's atom between the sites, with an empty site beside it, has sometimes just swung aside by about 1 Å, with its bonds whole. A small v is a vacancy.", "band_gap_eV": {"HSE06": 2.23, "DD-r²SCAN": 2.6, "HISS": 2.75, "r²SCAN": 1.72}, "level_above_valence_band_eV": {"HSE06": 1.26, "DD-r²SCAN": 1.42, "HISS": 1.55, "r²SCAN": 0.96}, "distance_between_the_minima_u½Å": {"HSE06": 0.79, "DD-r²SCAN": 0.82, "HISS": 0.88, "r²SCAN": 0.71}, "longest_move_of_an_atom_Å": {"HSE06": 0.08, "DD-r²SCAN": 0.08, "HISS": 0.09, "r²SCAN": 0.07}, "part_of_each_relaxation_energy_from_ions_beyond_the_cell_eV": 0.08, "states": [{"charge": -1, "net_spin_μB": 1, "structure_in_HSE06": "One Mg lies on a 4-fold site of Si, with 4 C at 2.06 to 2.20 Å.", "relaxation_is_a_rough_one_from_an_extended_curve_in": "r²SCAN", "relaxation_energy_eV": {"HSE06": 0.37, "DD-r²SCAN": 0.39, "HISS": 0.48, "r²SCAN": 0.32}, "phonon_energy_meV": {"HSE06": 62, "DD-r²SCAN": 63, "HISS": 66, "r²SCAN": 60}, "Huang_Rhys_factor": {"HSE06": 5.2, "DD-r²SCAN": 5.6, "HISS": 6.7, "r²SCAN": 4.7}}, {"charge": -2, "net_spin_μB": 0, "structure_in_HSE06": "One Mg lies on a 4-fold site of Si, with 4 C at 2.08 Å.", "relaxation_energy_eV": {"HSE06": 0.43, "DD-r²SCAN": 0.46, "HISS": 0.53, "r²SCAN": 0.36}, "phonon_energy_meV": {"HSE06": 70, "DD-r²SCAN": 70, "HISS": 72, "r²SCAN": 69}, "Huang_Rhys_factor": {"HSE06": 5.7, "DD-r²SCAN": 6.0, "HISS": 7.0, "r²SCAN": 4.6}}], "electron_capture": {"reaction": "Mg_Si(-1) + e⁻ → Mg_Si(-2)", "centre": "repulsive", "energy_released_eV": {"HSE06": 0.97, "DD-r²SCAN": 1.18, "HISS": 1.21, "r²SCAN": 0.77}, "barrier_on_the_curves_eV": {"r²SCAN": 0.09}, "Marcus's_barrier_eV": {"HSE06": 0.2, "DD-r²SCAN": 0.34, "HISS": 0.24, "r²SCAN": 0.13}, "emitted_light_eV": {"HSE06": 0.54, "DD-r²SCAN": 0.73, "HISS": 0.67, "r²SCAN": 0.41}, "its_width_at_0_K_eV": {"DD-r²SCAN": 0.45, "HISS": 0.48}, "absorbed_light_that_frees_the_carrier_eV": {"HSE06": 1.34, "DD-r²SCAN": 1.57, "HISS": 1.68}, "doubts_on_the_cross_section": "The coupling is that of one of several orbitals of nearly the same energy, so the carrier's own may differ.", "direct_multiphonon_cross_section_at_300_K_cm²": {"HSE06": 5.6e-20, "DD-r²SCAN": 1.2e-20, "HISS": 2.8e-20, "r²SCAN": 1.1e-19}, "its_range_among_the_hybrids_in_decades": 0.7, "in_HSE06": {"coupling_eV_per_u½Å": 0.0048, "coupling_taken_at": "Mg_Si(-2)", "Sommerfeld_factor_at_300_K": 0.018, "coefficient_at_300_K_cm³_per_s": 1.2e-12, "cross_section_cm²": {"150 K": 1.4e-20, "450 K": 1.3e-19}, "its_activation_energy_near_300_K_eV": 0.05}}, "hole_capture": {"reaction": "Mg_Si(-2) + h⁺ → Mg_Si(-1)", "centre": "attractive", "energy_released_eV": {"HSE06": 1.26, "DD-r²SCAN": 1.42, "HISS": 1.55, "r²SCAN": 0.96}, "barrier_rests_on_an_extended_curve_in": "HSE06, DD-r²SCAN, HISS and r²SCAN", "Marcus's_barrier_eV": {"HSE06": 0.46, "DD-r²SCAN": 0.58, "HISS": 0.54, "r²SCAN": 0.28}, "emitted_light_eV": {"HSE06": 0.89, "DD-r²SCAN": 1.03, "HISS": 1.07}, "its_width_at_0_K_eV": {"HSE06": 0.37, "DD-r²SCAN": 0.38, "HISS": 0.43}, "absorbed_light_that_frees_the_carrier_eV": {"HSE06": 1.69, "DD-r²SCAN": 1.88, "HISS": 2.08, "r²SCAN": 1.31}, "doubts_on_the_cross_section": "In HSE06 the capture releases over three times its relaxation energy, where one vibration gives far too little, and other routes usually take over. An attractive centre often captures much faster through its hydrogen-like states.", "direct_multiphonon_cross_section_at_300_K_cm²": {"HSE06": 1.3e-16, "DD-r²SCAN": 2.2e-17, "HISS": 4.3e-17, "r²SCAN": 4.2e-15}, "its_range_among_the_hybrids_in_decades": 0.8, "in_HSE06": {"coupling_eV_per_u½Å": 0.061, "coupling_taken_at": "Mg_Si(-1)", "Sommerfeld_factor_at_300_K": 22.0, "coefficient_at_300_K_cm³_per_s": 1.2e-09, "cross_section_cm²": {"150 K": 2e-16, "450 K": 1.6e-16}, "its_activation_energy_near_300_K_eV": 0.0}}, "agreement_between_methods": {"the_level_lies": {"in the gap's upper half": "HSE06, DD-r²SCAN, HISS and r²SCAN"}, "the_lower_barrier_on_the_curves_is": {"the electron's": "HSE06, DD-r²SCAN, HISS and r²SCAN"}, "the_electron's_capture_is": {"inverted": "HSE06, DD-r²SCAN, HISS and r²SCAN"}, "the_hole's_capture_is": {"inverted": "HSE06, DD-r²SCAN, HISS and r²SCAN"}, "range_of_λ_among_the_hybrids_as_percent_of_its_mean": 24}, "atoms_in_HSE06": {"orbital_that_takes_the_carrier": "By Löwdin's projections at x = 0.5 and one k-point, which can make like atoms differ, it has 53% on C4 (mostly p), 5% on C7 (mostly p), 5% on C8 (mostly p) and 5% on C9 (mostly p), and 5% on the half of the atoms that is furthest from the defect.", "bonds_and_near_distances_that_change_most_Å_from_-1_to_-2": ["C4–Mg1 2.202 → 2.080", "Si3–C4 1.859 → 1.813", "Si2–C4 1.859 → 1.813", "Si1–C4 1.859 → 1.813", "C5–Si1 1.880 → 1.903", "C6–Si1 1.880 → 1.903"], "columns": "atom | place at x = 0, in Å from the defect's middle | move to x = 1, in Å | moments at x = 0 and 1, in μB | Bader charges likewise", "nearest_atoms": ["Mg1 | 0.00 0.00 0.00 | 0.03 -0.03 -0.02 | 0.06 0.00 | 1.62 1.63", "C1 | -1.17 -1.24 1.17 | -0.01 0.01 0.01 | 0.03 0.00 | -2.87 -2.89", "C2 | 1.24 1.17 1.17 | -0.01 0.01 0.01 | 0.03 0.00 | -2.87 -2.89", "C3 | -1.17 1.17 -1.24 | -0.01 0.01 0.01 | 0.03 0.00 | -2.87 -2.89", "C4 | 1.27 -1.27 -1.27 | -0.05 0.05 0.05 | 0.46 0.00 | -2.43 -2.89", "Si1 | 0.00 -2.23 -2.23 | 0.06 0.03 0.03 | 0.04 0.00 | 2.86 2.86", "Si2 | 2.23 0.00 -2.23 | -0.03 -0.06 0.03 | 0.04 0.00 | 2.86 2.86", "Si3 | 2.23 -2.23 0.00 | -0.03 0.03 -0.06 | 0.04 0.00 | 2.86 2.86", "C5 | -1.07 -3.30 -1.11 | 0.01 0.01 0.00 | 0.00 0.00 | -2.86 -2.85", "C6 | -1.07 -1.11 -3.30 | 0.01 0.00 0.01 | 0.00 0.00 | -2.86 -2.85", "C7 | 1.12 -3.31 -3.31 | 0.00 -0.01 -0.01 | 0.04 0.00 | -2.82 -2.86", "C8 | 3.31 -3.31 -1.12 | 0.01 -0.01 0.00 | 0.04 0.00 | -2.83 -2.86", "C9 | 3.31 -1.12 -3.31 | 0.01 0.00 -0.01 | 0.04 0.00 | -2.82 -2.86"]}, "curves_in_HSE06": {"columns": "x | Q in u½Å | the cell's energy in eV above its own minimum, of Mg_Si(-1) | of Mg_Si(-2). Brackets mark a point that the curve leaves out, as one charge's electrons are changing their state there or before it, and a dash one that wasn't obtained.", "points": ["-2.99 | -2.38 | 2.587 | (4.779)", "-2.18 | -1.73 | 1.393 | 3.212", "-1.42 | -1.13 | 0.598 | 1.941", "-0.69 | -0.55 | 0.142 | 0.979", "0.00 | 0.00 | 0.000 | 0.352", "0.25 | 0.20 | 0.018 | 0.200", "0.50 | 0.40 | 0.073 | 0.090", "0.75 | 0.60 | 0.162 | 0.023", "1.00 | 0.79 | 0.286 | 0.000", "1.62 | 1.29 | (0.452) | 0.146", "2.26 | 1.79 | – | 0.610", "2.89 | 2.29 | – | 1.411", "3.53 | 2.80 | – | 2.615"]}, "host_crystal": {"primitive_cell_Å": ["2.1783 -2.1783 0.0000", "-2.1783 0.0000 -2.1783", "2.1783 2.1783 0.0000"], "supercell_matrix": [[-3, 0, 3], [-3, 0, -3], [-3, -6, -3]], "nearest_image_Å": 13.1, "means_over_directions_in_r²SCAN": {"optical_permittivity": 6.55, "static_permittivity": 9.86, "mean_longitudinal_optical_phonon_meV": 121}, "masses_of_one_band_and_valley_in_HSE06": {"electron": {"density_of_states": 0.32, "harmonic_mean": 0.28}, "hole": {"density_of_states": 1.7, "harmonic_mean": 0.46}}}, "run_times": ["HSE06 relaxation and search for lower electronic states in our DFT code, 3 runs (216 atoms): 27 to 33 s each on one H100.", "HSE06 in our DFT code: both charges' relaxations, the points of both curves, and the searches for lower electronic states (216 atoms): 324 s on one H100.", "HSE06 relaxation of the perfect supercell, and band edges in the primitive cell, in our DFT code (216 atoms): 14 s on one H200.", "HSE06 electron–phonon couplings with the band edges in our DFT code (216 atoms): 154 s on one H100.", "DD-r²SCAN in our DFT code: both charges' relaxations, the points of both curves, and the searches for lower electronic states (216 atoms): 322 s on one H100.", "DD-r²SCAN relaxation of the perfect supercell, and band edges in the primitive cell, in our DFT code (216 atoms): 19 s on one H200.", "HISS in our DFT code: both charges' relaxations, the points of both curves, and the searches for lower electronic states (216 atoms): 262 s on one H100.", "HISS relaxation of the perfect supercell, and band edges in the primitive cell, in our DFT code (216 atoms): 27 s on one H200.", "r²SCAN in our DFT code: both charges' relaxations, the points of both curves, and the searches for lower electronic states (216 atoms): 1,191 s on 32 vCPUs (AMD EPYC 9755).", "r²SCAN relaxation of the perfect supercell, and band edges in the primitive cell, in our DFT code (216 atoms): 22 s on 32 vCPUs (AMD EPYC)."]}